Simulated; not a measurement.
{"formula": "La5Bi4Sb", "space_group": "I4/m", "property": "orbital make-up of the electronic states", "method": {"name": "r²SCAN+rVV10, with Löwdin's projections of the states", "program": "our DFT code", "known_error": "In our tests on 61 crystals, our DFT code and VASP agreed within 0.05 eV on a centre and 1 point on a share nine times in ten, but another choice of orbitals often changes a share by 10 to 60% of itself, and typically moves a centre by 0.1 eV, or by 0.3 for an early metal's d and 0.7 for a metal's p."}, "notes": ["Our DFT code projects the states on free atoms' orbitals, made orthogonal by Löwdin's method, and our own script averages over energy, so counts and shares are approximate.", "A shell's centre is the mean energy of the middle 80% of its filled states, over all its element's atoms, and its marks are the means around their 10% and 90% points. Its count includes its share of the bonds, so a formally empty shell has one too.", "Energies are from the Fermi level, and states are counted down to −12 eV, or −17 for La 5d, Bi 6s, Bi 6p, Sb 5s and Sb 5p. A shell may have gaps between its marks, so its centre is a mean and needn't be a level. Weight in a distant band can pull a mark far out, and the centre too.", "Densities of states are of both spins, and are converged to about 5%, except beside narrow peaks and in dips. Those at the Fermi level are averaged over about 0.1 eV, so beside a steep edge they take in its tail.", "The rest of the states lies in shells that aren't named, such as most elements' outer s, or in no orbital, as between the atoms. Most metals' empty p shells aren't projected on, so their neighbours' counts and shares take in part of that weight.", "The d shell of La is wide enough to take in part of the neighbours' states, so its weight in the filled states and at the Fermi level can be too high.", "The f shell of La is empty in the free atom, so its count is mixed in from other states, and its weight in the filled states and at the Fermi level depends much on the projection.", "These states are calculated without spin–orbit coupling, which would split Bi 6p and Sb 5p."], "structure": {"cell": {"a": 10.445, "c": 6.606}, "sites": [["La", "2a", 0, 0, 0], ["La", "8h", 0.2026, 0.4008, 0], ["Bi", "8h", 0.0992, 0.6998, 0], ["Sb", "2b", 0, 0, 0.5]], "relaxed_in": "r²SCAN+rVV10", "starting_structure": "a calculated one from the Alexandria database"}, "values": {"filled_shells": {"La 5d": {"electrons_per_atom": 1.9, "centre_eV": null, "lower_mark_eV": null, "upper_mark_eV": -0.9}, "La 4f": {"electrons_per_atom": 0.2, "centre_eV": -1.15, "lower_mark_eV": -3.4, "upper_mark_eV": -0.4}, "Bi 6s": {"electrons_per_atom": 1.6, "centre_eV": -10.18, "lower_mark_eV": -10.4, "upper_mark_eV": -10.0}, "Bi 6p": {"electrons_per_atom": 3.7, "centre_eV": -1.66, "lower_mark_eV": -2.7, "upper_mark_eV": -0.8}, "Sb 5s": {"electrons_per_atom": 1.5, "centre_eV": -8.59, "lower_mark_eV": -8.7, "upper_mark_eV": -8.4}, "Sb 5p": {"electrons_per_atom": 3.8, "centre_eV": -1.78, "lower_mark_eV": -2.7, "upper_mark_eV": -0.9}}, "states_at_the_fermi_level_per_eV_per_atom": 0.074, "mean_states_per_eV_per_atom_in_ranges_from_the_fermi_level": {"−1.5 to 0 eV": 0.76, "−0.3 to 0 eV": 0.086, "0 to 0.3 eV": 0.088, "0 to 1.5 eV": 0.39}, "shares_at_the_fermi_level_percent": {"La 5d": 46, "Bi 6p": 33, "La 4f": 12, "Sb 5p": 7, "the rest": 2}, "states_at_the_fermi_level_per_eV_per_atom_of_its_element": {"La 5d": 0.068, "La 4f": 0.018, "Bi 6s": 0.0, "Bi 6p": 0.06, "Sb 5s": 0.0, "Sb 5p": 0.049}}, "ground_state": {"method": "r²SCAN+rVV10", "program": "our DFT code", "energy_above_hull_meV_per_atom": 1, "magnetic_order": "none"}, "notes_on_the_results": {"notes": ["Part of La 5d lies far down, among the s bands, which pull its lower mark down to −7.0 eV, and can pull its centre too, which comes out at −1.90 eV, so neither is given as a value.", "Within 1.5 eV of the Fermi level the density of states, per eV and atom and averaged over about 0.1 eV, is highest (2.28) at the lower end of that range. Within 1.5 eV of the Fermi level it is lowest (0.066) at −0.05 eV.", "The remaining notes are on the crystal's structure and ground state.", "Spin–orbit coupling takes the ground state's density of states at the Fermi level from 0.07 to 0.16 per eV per atom."]}, "run_times": {"this_property": ["Our DFT code, r²SCAN+rVV10 single point with density of states (10 atoms, 7×7×7 k-mesh, 12×12×12 k-mesh for the density of states): 65 s on 16 vCPUs (AMD EPYC)."]}}